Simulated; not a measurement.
{"material": "amorphous Ge₄₆S₅₄", "nominal_atomic_percent": {"Ge": 46.0, "S": 54.0}, "how_its_cells_were_made": "A learned potential (a NEP) cooled 6 melts of about 100 atoms (starting temperature 1200 K) at 0.7 K/ps, under 0.3 GPa, and another, PET-MAD, annealed them. VASP, in r²SCAN+rVV10 without spin, then relaxed each glass's atoms and volume at 0 K. The melts were cooled under a load, which was chosen to bring six trial glasses near their measured densities. So fast a quench leaves more disorder than a real glass has, and the composition may really crystallise or unmix.", "cell": "Number 3 of 6. One cell's values scatter about the glass's.", "atoms_in_the_cell": {"Ge": 46, "S": 54}, "structure": {"method": "A learned potential's quench, last relaxed in r²SCAN+rVV10 by our DFT code.", "cubic_cell_side_angstrom": 13.488, "positions_angstrom": {"Ge": [[10.72, 9.32, 11.45], [3.69, 4.64, 13.47], [6.9, 12.06, 13.01], [9.4, 11.85, 13.19], [7.95, 0.94, 6.71], [4.02, 7.98, 4.68], [5.45, 1.78, 6.37], [12.57, 12.88, 8.55], [12.86, 10.52, 10.05], [1.04, 0.99, 9.13], [8.01, 3.42, 1.15], [2.0, 8.14, 6.21], [3.46, 5.02, 6.47], [0.97, 4.94, 11.3], [10.77, 2.91, 6.09], [5.57, 9.75, 3.71], [12.1, 6.39, 9.24], [7.6, 10.38, 5.0], [0.02, 11.39, 3.1], [4.41, 1.23, 12.29], [7.89, 10.71, 10.3], [13.48, 0.42, 0.69], [3.89, 11.75, 10.02], [0.4, 3.69, 6.2], [4.25, 6.41, 10.41], [13.35, 7.48, 5.07], [2.12, 7.34, 12.81], [3.64, 0.02, 6.66], [10.27, 5.46, 6.14], [9.75, 0.02, 1.67], [1.91, 10.54, 7.07], [11.11, 1.48, 8.07], [10.13, 5.61, 12.61], [1.56, 8.25, 2.4], [6.35, 1.87, 2.45], [8.12, 11.89, 6.92], [10.77, 9.34, 3.35], [7.02, 4.63, 5.18], [11.06, 2.46, 12.98], [5.61, 12.46, 1.61], [7.4, 4.96, 11.7], [0.33, 12.47, 6.45], [0.72, 3.48, 8.81], [9.97, 8.83, 7.77], [1.18, 0.42, 11.52], [7.96, 7.5, 3.26]], "S": [[5.17, 6.35, 5.83], [11.55, 7.07, 11.69], [12.01, 3.06, 9.44], [9.93, 6.13, 8.33], [5.39, 2.91, 4.36], [6.66, 11.31, 8.54], [8.18, 6.56, 13.09], [1.27, 5.53, 0.25], [6.35, 10.19, 11.86], [1.55, 9.19, 0.4], [9.6, 9.6, 13.4], [1.36, 7.27, 10.77], [12.64, 5.76, 6.38], [9.4, 4.07, 11.14], [1.91, 10.43, 9.32], [8.88, 1.5, 8.67], [8.87, 1.49, 0.01], [13.34, 6.9, 2.91], [1.37, 12.75, 1.98], [10.06, 7.38, 2.57], [12.07, 10.34, 1.79], [12.84, 12.81, 12.35], [4.47, 0.92, 1.31], [6.43, 5.63, 9.91], [9.5, 12.15, 10.91], [12.31, 8.81, 8.51], [11.09, 4.48, 0.74], [4.36, 6.95, 12.85], [1.58, 9.95, 3.89], [3.28, 4.25, 11.11], [7.96, 8.17, 5.42], [2.95, 12.58, 12.08], [7.09, 5.47, 3.05], [12.56, 2.68, 4.71], [9.03, 1.91, 4.96], [6.24, 3.58, 13.0], [10.15, 11.42, 7.47], [1.77, 0.57, 5.64], [2.28, 6.45, 7.74], [3.39, 7.04, 2.74], [12.39, 12.34, 4.73], [4.52, 3.43, 7.7], [6.64, 8.76, 2.0], [3.32, 0.4, 8.91], [2.14, 4.27, 4.86], [11.76, 9.04, 5.34], [4.18, 11.1, 2.59], [11.81, 1.39, 1.7], [6.32, 0.19, 11.59], [1.24, 1.98, 13.17], [9.24, 10.95, 3.54], [3.99, 11.3, 6.49], [6.94, 13.31, 3.25], [8.88, 8.72, 10.0]]}}, "density": {"method": "The volume that VASP's r²SCAN+rVV10 gave after the learned potential's quench.", "known_error": "It was about 4% under the measured density in 32 chalcogenide glasses and films.", "g_per_cm3": 3.43}, "thermal_conductivity": {"method": "Calculated by the harmonic theory of Allen and Feldman, in r²SCAN+rVV10 without spin, by our plane-wave PAW DFT code. That relaxed the cell's atoms again at its volume, to 0.003 eV/Å, and found its force constants by perturbation theory, at 300 eV and Γ. They were interpolated to 4×4×4 wavevectors, with the long-ranged forces of the Born charges. A mode's diffusivity sums its couplings to the others by the heat flux, and we gave that sum's delta function a Gaussian's standard deviation of 0.58 meV, which is four spacings of the lower half of the modes. The modes have Bose–Einstein statistics, and the structure is frozen at every temperature. Anharmonicity, the long free paths of sound waves, any electrons' heat and a film's interfaces are left out.", "known_error": "It usually reads low, and it failed its check on changes. For about 35 chalcogenide glasses and films at room temperature, it gave a median of about 0.75 of the measured value, and 0.6 to 1.15 for eight in ten. Most bulk selenides read about 0.7, as did Ge₂Sb₂Te₅, the best-measured film, while one laboratory's films and two Te-rich glasses mostly read high. It followed the changes among bulk Ge–Ga–Se glasses, but among like tellurides it did worse than assuming none. Other temperatures are unchecked, and many such glasses soften or crystallise below 600 K.", "at_300_k_w_per_m_k": 0.248, "along_x_y_and_z_at_300_k_w_per_m_k": [0.267, 0.259, 0.219], "by_temperature_w_per_m_k": {"100 K": 0.202, "150 K": 0.226, "200 K": 0.238, "250 K": 0.244, "300 K": 0.248, "400 K": 0.252, "500 K": 0.254, "600 K": 0.256}}, "dielectric_response": {"method": "Perturbation theory in r²SCAN+rVV10 by our DFT code, on one shifted k-point, with the ions' part from the harmonic modes at Γ. One soft mode can dominate that part in a cell.", "known_error": "These weren't checked against measurements, and defect levels in a quenched cell's gap can inflate them. In 99 chalcogenide cells the electronic constant was a median 6% above that of a method in VASP, and the static one 9%. In this cell, the program warned that the k-points may be too few for this response.", "electronic_dielectric_constant": 7.85, "static_dielectric_constant": 14.8, "mean_born_charges_e": {"Ge": 2.14, "S": -1.82}}, "run_times": ["r²SCAN+rVV10 relaxation, perturbation theory with a field and Allen–Feldman sums in our DFT code (100 atoms): 566 s on 16 vCPUs (AMD EPYC)."]}